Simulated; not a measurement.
{"capacitor": "A film of tetragonal (P4mm) KNbO₃ (001), 17 cation planes thick, ending in NbO₂, at the polar bulk's lattice, between SrO-ended SrMoO₃(001) electrodes", "model": "It's a periodic stack at 0 K, which starts as one domain with abrupt, coherent interfaces, though the search may move their outermost anions. One slab of the electrode joins the film's top to the next image's bottom, which shorts the capacitor. The cell's area is 15.8 Å², each plane has 1 of the film's cations, and the electrodes are strained onto it. All but three planes at each face of the film move sideways as one, so in its middle the octahedra can't tilt, nor the film polarise in its plane. Each electrode is centred on the fourfold axis of a simple perovskite's cell, and the stack is held to whatever symmetry it has.", "method": "Plane-wave PAW DFT in VASP 6.6.1 at 520 eV, with 6 irreducible k-points, Gaussian smearing of 0.15 eV and no spin. For each face the learned potential PET-MAD proposed structures, from the registries that keep a simple perovskite's fourfold axis, at one orientation of the electrode. The whole stack's atoms and its third cell vector were then relaxed in r²SCAN+rVV10, with PET-MAD proposing the steps. Every other method is a single point on that structure. A barrier is the distance from the Fermi level to the film's band edge, extrapolated to its outermost cations along the straight line of the electrostatic potential at its middle's atoms, whose slope is the field. In a polar (001) fluorite that line is fitted with a tail from each face, which falls to 31% a plane, so its field is the one that the middle would have without the faces' distortions. r²SCAN+rVV10's edges are those of a crystal that repeats the film's middle, on a Γ-centred mesh and without spin–orbit coupling. Each other method's edges are those, moved by its difference from r²SCAN+rVV10 in the bulk. r²SCAN+rVV10, PBEsol, LDA and RPBE, whose gaps are too small, are each self-consistent in the whole stack, as is TASK, whose gap is wider. The values with HSE06's edges keep r²SCAN+rVV10's potential and Fermi level in the stack. The polarisation is the Berry phase of the crystal that repeats the middle, and the displacement field adds the electrons' response to the film's field, by PBEsol's optical permittivity. A layer's offset is null where it lacks a fifth or more of the bulk's anions. A contact is a pair within 1.2 times the sum of its covalent radii, and isn't a bond where anions lie between two metals.", "known_errors": "These ideal interfaces miss our marks against measured ones, which are rough, oxidised and full of defects. Our 52 barriers with HSE06's edges are a mean of 0.6 eV (28%) off, counting three that we couldn't calculate as wholly wrong, and their changes between electrodes 0.47 eV (94%), with 71% of signs right. In GaN the Fermi level always came out too near the valence band, by up to 1.2 eV. In our own tests, HSE06 in the whole stack differed from its edges alone by a mean of 0.15 eV, and by up to 0.7 (25%). An electrode twice as thick moved two stacks' barriers by up to 0.07 eV (3%), and Quantum ESPRESSO matched VASP's PBEsol barriers to a mean of 0.01 eV (under 1%). The barriers' changes on switching also miss our mark. Eight are a mean of 0.7 eV (130%) from measured ones, which is worse than guessing no change. SrRuO₃'s screening length on BaTiO₃ is 2.1 and 3.4 times two measured ones. An electrode twice as thick moved two stacks' changes by 0.05 eV (14 and 10%). Faces of nearly the same energy can have very different barriers, and the search can miss a lower one. Between HfO₂, Hf₀.₅Zr₀.₅O₂ and ZrO₂ on one electrode, beyond the usual shift between those films, 30% of the barriers differed by over 0.25 eV (14% of their mean), and the worst by 2.5 eV, which can reverse the change on switching. So such a difference may come from the face that was found, and not from the film or electrode.", "numerical_checks": "The relaxation took 49 DFT points, and left a largest force of 0.025 eV/Å. A single point with spin ended with moments of up to 1.25 µB, on Mo, and an energy 0.088 eV a cell lower. A finer k-mesh moves PBEsol's barriers by up to 0.073 eV (4.7% of its gap), and the voltage across the film from 0.014 to -0.001 V. Spin moves r²SCAN+rVV10's barriers by up to 0.006 eV (0.3% of its gap), and the voltage across the film from 0.016 to 0.024 V.", "doubts": ["Some of these results are doubtful; see the notes after them."], "the_film's_bulk": {"lattice": "stress-free", "atoms_in_its_cell": 5, "that_cell's_r²SCAN+rVV10_edges_A": [3.97, 3.97, 4.063], "angles_deg": [90.0, 90.0, 90.0], "gaps_eV": {"r²SCAN+rVV10": 1.98, "PBEsol": 1.55, "LDA": 1.53, "RPBE": 1.64, "TASK": 2.44, "HSE06": 2.91}, "the_polar_phase's_r²SCAN+rVV10_polarisation_across_the_film_uC_per_cm2": 37.8, "its_PBEsol_optical_permittivity": 5.02}, "the_electrodes": {"crystal": "cubic perovskite SrMoO₃", "face": "SrO-ended SrMoO₃(001)", "r²SCAN+rVV10_bulk_a_b_c_A": [3.982, 3.982, 3.982], "principal_strains_to_fit_the_film_percent": [-0.3, -0.3], "atomic_planes": 7, "atoms_in_its_first_plane": {"Sr": 1, "O": 1}}, "polarised_upwards": {"outcome": "Its polar displacements reverse part of the way across, and point inwards on both sides, so its polarisation and field are only means over two opposed domains.", "between_the_outermost_cation_planes_A": 32.09, "barriers_at_the_bottom_and_top_eV": {"HSE06's edges on r²SCAN+rVV10's line-up": {"for_electrons": [-0.18, -0.16], "for_holes": [3.04, 3.03]}, "r²SCAN+rVV10": {"for_electrons": [-0.4, -0.39], "for_holes": [2.34, 2.32]}, "PBEsol": {"for_electrons": [-0.43, -0.42], "for_holes": [1.93, 1.92]}, "LDA": {"for_electrons": [-0.44, -0.42], "for_holes": [1.91, 1.9]}, "RPBE": {"for_electrons": [-0.42, -0.41], "for_holes": [2.01, 2.0]}, "TASK": {"for_electrons": [-0.38, -0.36], "for_holes": [2.78, 2.76]}, "PBEsol_on_a_finer_k-mesh": {"for_electrons": [-0.36, -0.36], "for_holes": [1.86, 1.86]}, "r²SCAN+rVV10_with_spin": {"for_electrons": [-0.41, -0.38], "for_holes": [2.34, 2.31]}}, "upward_field_in_the_film_MV_per_cm": {"PBEsol": 0.0, "LDA": 0.0, "RPBE": 0.0}, "r²SCAN+rVV10_in_the_middle": {"upward_polarisation_of_its_structure_at_no_field_uC_per_cm2": 2.7, "upward_displacement_field_uC_per_cm2": 2.8, "strain_across_the_film_percent": -1.1}, "r²SCAN+rVV10_cation_planes_from_the_bottom": {"height_A": [0.0, 2.0, 4.06, 6.02, 8.09, 10.05, 12.09, 14.06, 16.06, 18.05, 20.03, 22.05, 24.01, 26.07, 28.03, 30.09, 32.09], "cations'_offset_above_their_layer's_anions_A": [0.2, 0.12, 0.15, 0.09, 0.12, 0.07, 0.08, 0.03, 0.01, -0.01, -0.06, -0.05, -0.11, -0.08, -0.14, -0.12, -0.19], "that_offset_in_the_bulk_A": [0.16, 0.11, 0.16, 0.11, 0.16, 0.11, 0.16, 0.11, 0.16, 0.11, 0.16, 0.11, 0.16, 0.11, 0.16, 0.11, 0.16], "states_at_the_Fermi_level_per_eV_and_cation": [0.39, 0.0037, 0.27, 0.0042, 0.37, 0.0064, 0.63, 0.01, 0.88, 0.011, 0.75, 0.0079, 0.46, 0.0051, 0.32, 0.004, 0.38], "cations'_mean_Bader_charge_e": [2.76, 0.83, 2.84, 0.83, 2.84, 0.83, 2.83, 0.83, 2.82, 0.83, 2.82, 0.83, 2.83, 0.83, 2.83, 0.83, 2.76]}, "r²SCAN+rVV10_interfaces": {"bottom": {"outermost_cations_to_the_electrode's_first_plane_A": 2.06, "that_plane's_buckling_A": 0.03, "outermost_non-metals'_heights_beyond_those_cations_A": {"O": [0.2, 0.2]}, "contacts_from_the_film_to_the_electrode": [{"pair": "Nb–O", "per_nm2": 6.3, "shortest_and_mean_A": [2.08, 2.08]}, {"pair": "O–Sr", "per_nm2": 25.4, "shortest_and_mean_A": [2.71, 2.71]}, {"pair": "Nb–Sr", "per_nm2": 25.4, "shortest_and_mean_A": [3.47, 3.47]}, {"pair": "K–Sr", "per_nm2": 6.3, "shortest_and_mean_A": [4.05, 4.05]}], "Bader_charge_of_the_electrode's_nearer_half_e_per_nm2": 1.29, "outermost_non-metals'_mean_Bader_charges_e": {"O": -1.3}, "search": "Of 2 structures relaxed on PET-MAD, no other was distinct and low enough to try in DFT."}, "top": {"outermost_cations_to_the_electrode's_first_plane_A": 2.06, "that_plane's_buckling_A": 0.03, "outermost_non-metals'_heights_beyond_those_cations_A": {"O": [0.19, 0.19]}, "contacts_from_the_film_to_the_electrode": [{"pair": "Nb–O", "per_nm2": 6.3, "shortest_and_mean_A": [2.07, 2.07]}, {"pair": "O–Sr", "per_nm2": 25.4, "shortest_and_mean_A": [2.71, 2.71]}, {"pair": "Nb–Sr", "per_nm2": 25.4, "shortest_and_mean_A": [3.47, 3.47]}, {"pair": "K–Sr", "per_nm2": 6.3, "shortest_and_mean_A": [4.05, 4.05]}], "Bader_charge_of_the_electrode's_nearer_half_e_per_nm2": 1.29, "outermost_non-metals'_mean_Bader_charges_e": {"O": -1.3}, "search": "Of 2 structures relaxed on PET-MAD, no other was distinct and low enough to try in DFT."}}, "r²SCAN+rVV10_structure": {"formula": "Nb9O36K8Sr4Mo3", "cell_A": [[3.97, 0.0, 0.0], [0.0, 3.97, 0.0], [0.0, 0.0, 48.184]], "atoms_x_y_z_A": "O 1.98 1.98 -6.08; Sr 0.00 0.00 -6.05; O 0.00 1.98 -4.09; O 1.98 0.00 -4.09; Mo 1.98 1.98 -4.08; O 1.98 1.98 -2.08; Sr 0.00 0.00 -2.05; O 1.98 0.00 -0.20; O 0.00 1.98 -0.20; Nb 1.98 1.98 0.00; O 1.98 1.98 1.88; K 0.00 0.00 2.00; O 1.98 0.00 3.91; O 0.00 1.98 3.91; Nb 1.98 1.98 4.06; O 1.98 1.98 5.93; K 0.00 0.00 6.02; O 1.98 0.00 7.97; O 0.00 1.98 7.97; Nb 1.98 1.98 8.09; O 1.98 1.98 9.98; K 0.00 0.00 10.05; O 1.98 0.00 12.01; O 0.00 1.98 12.01; Nb 1.98 1.98 12.09; O 1.98 1.98 14.03; K 0.00 0.00 14.06; O 1.98 0.00 16.05; O 0.00 1.98 16.05; Nb 1.98 1.98 16.06; K 0.00 0.00 18.05; O 1.98 1.98 18.07; Nb 1.98 1.98 20.03; O 1.98 0.00 20.08; O 0.00 1.98 20.08; K 0.00 0.00 22.05; O 1.98 1.98 22.11; Nb 1.98 1.98 24.01; O 1.98 0.00 24.12; O 0.00 1.98 24.12; K 0.00 0.00 26.07; O 1.98 1.98 26.15; Nb 1.98 1.98 28.03; O 1.98 0.00 28.17; O 0.00 1.98 28.17; K 0.00 0.00 30.09; O 1.98 1.98 30.21; Nb 1.98 1.98 32.09; O 1.98 0.00 32.28; O 0.00 1.98 32.28; Sr 0.00 0.00 34.13; O 1.98 1.98 34.17; Mo 1.98 1.98 36.17; O 0.00 1.98 36.17; O 1.98 0.00 36.17; Sr 0.00 0.00 38.14; O 1.98 1.98 38.16; Mo 1.98 1.98 40.13; O 0.00 1.98 40.13; O 1.98 0.00 40.13"}}, "notes_on_the_results": {"doubts": ["In this stack, the film didn't keep its starting state throughout. Its polar displacements reverse part of the way across, and point inwards on both sides, so its polarisation and field are only means over two opposed domains.", "In this stack, in r²SCAN+rVV10 a band edge at a face is past the Fermi level, so carriers have spilled into the film and fill its middle. ", "In this stack, the potential in the film's middle strays 0.10 eV (rms) from a straight line, so its field and barriers are rough."]}, "run_times": ["r²SCAN+rVV10 relaxation of the film's bulk crystal in VASP (5 atoms): 540 s on 32 vCPUs (AMD EPYC).", "r²SCAN+rVV10, PBEsol, LDA, RPBE, TASK band edges of the film's bulk crystal in VASP (5 atoms): 44 s on 32 vCPUs (AMD EPYC).", "HSE06 band edges of the film's bulk crystal in VASP (5 atoms): 736 s on 32 vCPUs (AMD EPYC).", "r²SCAN+rVV10 Berry phases and PBEsol optical permittivity of the film's bulk crystal in VASP (5 atoms): 486 s on 32 vCPUs (AMD EPYC).", "r²SCAN+rVV10 relaxation of an electrode's bulk crystal in VASP (5 atoms): 350 s on 16 vCPUs (AMD EPYC).", "search for an interface's structure with the learned potential PET-MAD, 2 runs (35 atoms): 33 to 43 s each on 8 vCPUs (AMD EPYC, Intel Xeon).", "first relaxation of a capacitor with the learned potential PET-MAD (60 atoms): 24 s on 8 vCPUs (Intel Xeon).", "r²SCAN+rVV10 relaxation of a capacitor in VASP, with steps from PET-MAD, 4 runs (60 atoms): 1,419 to 3,048 s each on 32 vCPUs (AMD EPYC, Intel Xeon).", "r²SCAN+rVV10 single point of a capacitor in VASP, with Bader charges by critic2, 3 runs (60 atoms): 244 to 466 s each on 32 vCPUs (AMD EPYC).", "PBEsol, LDA, RPBE single points of a capacitor in VASP (60 atoms): 309 s on 32 vCPUs (AMD EPYC).", "PBEsol single point of a capacitor in VASP (60 atoms): 330 s on 32 vCPUs (AMD EPYC).", "r²SCAN+rVV10 single point of a capacitor with spin in VASP (60 atoms): 800 s on 32 vCPUs (AMD EPYC).", "TASK single point of a capacitor in VASP (60 atoms): 327 s on 32 vCPUs (Intel Xeon).", "r²SCAN+rVV10 band edges and Berry phase of a crystal that repeats the film's middle in VASP (5 atoms): 80 s on 32 vCPUs (AMD EPYC)."]}